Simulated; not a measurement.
{"formula": "SiB6", "space_group": "Pm-3m", "property": "relaxed structure and ground state", "method": {"name": "HSEsol", "program": "dft", "in_general": "The crystal is relaxed with density functional theory in a plane-wave PAW code, using HSEsol, a hybrid of PBEsol with a quarter of exact exchange at short range, with spin. DFT starts from a learned potential's guess (PET-MAD or PET-OMat) where that lies near the starting structure, and from the starting structure too where the guess goes far. A few collinear magnetic orders are tried wherever a moment survives, and the relaxation keeps the starting symmetry unless such an order lowers it. All this is at 0 K, for perfectly ordered crystals, without zero-point energy, spin–orbit coupling, a Hubbard U or long-range dispersion forces. Here r²SCAN relaxes each crystal first and searches its magnetic orders. HSEsol then relaxes it again on a coarser k-mesh, and its energy is corrected to the usual mesh by the change that r²SCAN shows between the two. In HSE06, where we tested it, that leaves an error of about 2 meV per atom in an insulator, and up to 20 in a metal. Where both functionals give a crystal no moments and a gap of over 0.15 eV, and r²SCAN shows that the coarser mesh displaces its structure, that is corrected in the same way.", "caveats": ["HSEsol keeps HSE06's screening length, which HSE06's authors chose partly by its agreement with 13 solids' measured band gaps, and this crystal may have been among them."]}, "caution": "Some of these results are doubtful; see the notes after them.", "structure": {"cell": {"a": 4.101}, "sites": [["Si", "1a", 0, 0, 0], ["B", "6f", 0.2006, 0.5, 0.5]], "relaxed_in": "HSEsol", "starting_structure": "a calculated one from the Materials Project", "before_relaxation": {"space_group": "Pm-3m", "cell": {"a": 4.134}, "sites": [["Si", "1a", 0, 0, 0], ["B", "6f", 0.2, 0.5, 0.5]]}}, "values": {"volume_Å3_per_atom": 9.85, "density_g_per_cm3": 2.24, "formation_energy_eV_per_atom": 0.514, "band_gap_eV": 0.49, "least_direct_gap_eV": 1.02, "magnetic_order": "none"}, "notes_on_the_results": {"notes": ["Relaxed SiB₆: space group Pm-3m, 7 atoms in the primitive cell, 9.85 Å³ per atom, 2.24 g/cm³", "Neighbours: Si has 24 B at 3.01 Å. B has 5 B (1 at 1.65 and 4 at 1.74 Å).", "Formation energy: 0.514 eV per atom, from Si (space group Fd-3m) and α-rhombohedral B (space group R-3m).", "Magnetism: no moments.", "r²SCAN had relaxed the crystal to 10.06 Å³ per atom.", "Band gap (HSEsol): 0.49 eV, indirect, from X to M. The least direct gap is 1.02 eV, at X. On this structure r²SCAN's gap is 0.16 eV, and its least direct gap is 0.81 eV."], "on_the_method": {"caveats": ["This cubic structure comes from an early report, and calculations find it mechanically unstable. Real SiB₆ is a far larger, disordered orthorhombic crystal."]}}, "run_times": {"this_calculation": ["The learned potential PET-MAD, first guess at the structure, which DFT may not use (7 atoms): 17 s on 4 vCPUs (AMD EPYC).", "r²SCAN single point, 5 runs (7 atoms): from 4 s (256 k-points, light settings) to 5 s (108 k-points) on 4 vCPUs (Intel Xeon), summing to 24 s.", "r²SCAN relaxation, 2 runs (7 atoms): 4 s (9×9×9 k-mesh, 2 steps) and 5 s (256 k-points, 6 steps) on 4 vCPUs (Intel Xeon).", "HSEsol relaxation (7 atoms, 108 k-points, 5 steps): 14 s on 16 vCPUs (AMD EPYC).", "r²SCAN single point with band energies, 3 runs (7 atoms, 500 k-points): from 5 s (bands at 7 k-points) to 7 s (bands at 80 k-points) on 4 vCPUs (Intel Xeon), summing to 18 s.", "HSEsol single point (7 atoms, 256 k-points): 9 s on 16 vCPUs (Intel Xeon).", "Together these used 11 vCPU-minutes."]}}